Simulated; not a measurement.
{"formula": "LaPt2In", "space_group": "Amm2", "property": "plasma frequency and Fermi velocity", "method": {"name": "r²SCAN", "program": "The DFT code and BoltzTraP2 26.3.1", "known_error": "In our tests on 28 metals, its plasma frequencies missed the measured ones by 13% in the median and were mostly too high, most of all in the magnets Fe and FeSn, at 1.7 and 2.6 times the measured."}, "notes": ["BoltzTraP2 interpolated the bands from 980 irreducible k-points. The sums over the Fermi surface are at 300 K, without spin–orbit coupling. The plasma frequency is Drude's, unscreened. All electrons are taken to have one mean free path λ, which isn't calculated. Correlations that make electrons heavier are left out."], "caution": "The crystal's structure or ground state is in some doubt; see the notes after the results.", "structure": {"cell": {"a": 4.306, "b": 3.955, "c": 10.378}, "sites": [["La", "2a", 0, 0, 0], ["Pt", "2a", 0, 0, 0.2699], ["Pt", "2b", 0.5, 0, 0.4396], ["In", "2b", 0.5, 0, 0.7114]], "relaxed_in": "r²SCAN", "starting_structure": "a calculated one from the Alexandria database"}, "values": {"plasma_frequency_eV": 3.88, "rms_fermi_velocity_1e5_m_per_s": 6.95, "resistivity_times_mean_free_path_1e-16_ohm_m2": 24.3, "lowest_plasma_frequency_eV": 1.83, "highest_plasma_frequency_eV": 4.79, "resistivity_times_mean_free_path_along_best_axis_1e-16_ohm_m2": 16.0, "resistivity_times_mean_free_path_along_worst_axis_1e-16_ohm_m2": 87.1}, "ground_state": {"method": "r²SCAN", "program": "dft", "energy_above_hull_meV_per_atom": 29, "magnetic_order": "none"}, "notes_on_the_results": {"notes": ["The plasma frequency is 4.79 eV along a, 4.34 along b and 1.83 along c, with a root mean square of 3.88. On their own k-mesh, these sums have 0.26 states per eV and atom at the Fermi level.", "The resistivity times λ is 16.0 × 10⁻¹⁶ Ω m² along a, 20.1 along b and 87.1 along c, with a harmonic mean of 24.3.", "The remaining notes are on the crystal's structure and ground state.", "Another structure of this formula, one built by analogy with a form of LiLaPt₂, in space group Pnma, lies 29 meV per atom below the crystal."]}, "run_times": {"this_property": ["r²SCAN single point with band energies, 4 runs (4 atoms, 480 k-points): from 23 s (bands at 150 k-points) to 46 s (bands at 320 k-points) on 4 vCPUs (Intel Xeon), summing to 2.3 min.", "r²SCAN single point with band energies (4 atoms, 480 k-points, bands at 980 k-points): 15 s on 16 vCPUs (Intel Xeon).", "BoltzTraP2, band interpolation and Boltzmann transport, 3 runs (4 atoms, 3 bands): from 7 s (150 irreducible k-points) to 14 s (980 irreducible k-points) on 4 vCPUs (AMD EPYC), summing to 31 s.", "Together these used 15 vCPU-minutes."]}}